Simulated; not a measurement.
{"formula": "SrCuRuO6", "space_group": "C2", "property": "band gap and magnetic moments under pressure", "method": {"name": "r²SCAN, from cells of slightly less and more volume with the shape and atoms relaxed, at 0 K", "program": "dft", "known_error": "In our tests of r²SCAN on nine mostly stiff crystals without moments, the gap's dE/d ln V was on average 1.0 eV from the measured one and its dE/dP 7 meV per GPa, though a soft crystal's error per GPa can be many times that, and those tests say nothing of a magnet's slopes."}, "notes": ["The remaining notes are on the crystal's structure and ground state.", "r²SCAN can choose the wrong magnetic order, or give one to a crystal that really has none."], "caution": "Some of these results are doubtful; see the notes after them.", "structure": {"cell": {"a": 5.398, "b": 8.536, "c": 5.233, "beta": 94.99}, "sites": [["Sr", "2a", 0, 0, 0], ["Cu", "2b", 0, 0.6947, 0.5], ["Ru", "2b", 0, 0.3512, 0.5], ["O", "4c", 0.1151, 0.5367, 0.7014], ["O", "4c", 0.1596, 0.2449, 0.7494], ["O", "4c", 0.193, 0.8477, 0.6678]], "relaxed_in": "r²SCAN", "starting_structure": "a calculated one from the Alexandria database"}, "values": {"gap_slope_with_pressure_meV_per_GPa": -5.6, "gap_slope_with_log_volume_eV": 0.46, "least_direct_gap_slope_with_log_volume_eV": 0.46, "log_moment_slope_with_log_volume": 0.01, "hydrostatic_bulk_modulus_GPa": 82.0}, "ground_state": {"method": "r²SCAN", "program": "dft", "energy_above_hull_meV_per_atom": 117, "band_gap_eV": 0.07, "magnetic_order": "ferromagnetic", "kind_of_order_is_decided_in_this_method": false}, "notes_on_the_results": {"notes": ["With 1% less and more volume (steps of 0.01 in ln V), and the shape and atoms relaxed, in the same magnetic order, the pressure changes by +0.83 and −0.81 GPa, which is a bulk modulus of 82.0 GPa. Each 1% of volume changes a by 0.20%, b by 0.20% and c by 0.60%, and the angles too.", "The r²SCAN gap changes by −5 meV when squeezed and by +4 meV when stretched, so dE/d ln V is 0.46 eV and dE/dP is −5.6 meV per GPa.", "The gap stays direct, so the least direct gap has nearly the same slope.", "The integral of the spin density's size, which is 0.12 μB per atom, changes by 0.00% when squeezed and by +0.01% when stretched, so d ln m/d ln V is 0.01. The net moment doesn't change.", "A slope of under 1 eV in the volume is within the method's error, so even its sign is unsure.", "The remaining notes are on the crystal's structure and ground state.", "The magnetic order is undecided, since the lowest states are too close to rank with confidence.", "The gap depends on the order: in r²SCAN and on the same k-points, another state, with opposed spins and no net moment, has a gap of 0.32 eV.", "Without a U, the gap in r²SCAN of a compound with moments on an open d shell can be several times too narrow.", "The ground state leaves out spin–orbit coupling, which is strong on Ru, and can change or remove the moments, and with them the order and any gap."]}, "run_times": {"this_property": ["r²SCAN relaxation in a fixed cell, 7 runs (9 atoms, 810 k-points, spin-polarised): from 35 s (1 step) to 98 s (6 steps) on 16 vCPUs (AMD EPYC), summing to 7.5 min.", "r²SCAN single point with band energies, 3 runs (9 atoms, 810 k-points, bands at 514 k-points, spin-polarised): 34 to 50 s each on 16 vCPUs (AMD EPYC), summing to 2.1 min.", "Together these used 2.6 vCPU-hours."]}}